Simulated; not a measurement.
{"formula": "Sr2Sn", "space_group": "Pnma", "property": "phonon spectrum", "method": {"name": "harmonic phonons by finite displacements in r²SCAN", "program": "The DFT code for the forces and phonopy 4.13 for the interpolation, with our own scripts for the force constants and sums", "known_error": "In our tests of r²SCAN on insulators without moments, the highest optical frequency at Γ, without any longitudinal shift, was typically 1.3% from the measured one (91 crystals) and the entropy at 298 K 1.2% (62), with nine in ten within about 6 and 4%, but one soft polar mode was 30% too low."}, "notes": ["The force constants are from frozen waves at 8 distinct wavevectors, on a superlattice that is at least 10 Å across.", "The LO–TO splitting is from Born charges and ε∞ found by perturbation theory with r²SCAN.", "The optical frequencies at Γ are without the shift of the longitudinal modes.", "The sums over the modes are given whether or not the crystal survives to each temperature, and leave out anharmonicity and thermal expansion.", "An instability between the calculated wavevectors could be missed, as could a weak one to a uniform strain.", "The Debye temperature is that of a Debye spectrum with the same mean frequency, and can lie far from the usual one, which rests on the sound waves.", "The dispersion's lines are in the reciprocal axes of the conventional cell, and run from Γ up to the wave that doubles the primitive cell. A point with * is interpolated, which is least sure for the lowest branches, and can make a real mode imaginary. At ζ = 0 the longitudinal modes have their shift for that direction.", "Wavevectors q are in the reciprocal axes of the conventional cell.", "The values leave out spin–orbit coupling."], "caution": "The crystal's structure or ground state is in some doubt; see the notes after the results.", "structure": {"cell": {"a": 8.462, "b": 5.377, "c": 10.102}, "sites": [["Sr", "4c", 0.0205, 0.25, 0.1793], ["Sr", "4c", 0.1544, 0.25, 0.5745], ["Sn", "4c", 0.2518, 0.25, 0.8941]], "relaxed_in": "r²SCAN", "starting_structure": "a measured one from the Crystallography Open Database"}, "values": {"has_imaginary_modes": false, "highest_frequency_cm-1": 148, "optical_frequencies_at_gamma_cm-1": [48, 52, 57, 60, 63, 66, 68, 76, 78, 79, 83, 83, 86, 87, 87, 88, 89, 92, 98, 101, 105, 110, 115, 119, 125, 127, 127, 127, 131, 134, 134, 138, 140], "highest_longitudinal_frequency_at_gamma_cm-1": 148, "frequencies_at_zone_boundary_cm-1": {"q = (0, 0, 1/2)": [29, 29, 31, 31, 54, 54, 67, 67, 69, 69, 77, 77, 78, 78, 84, 84, 87, 87, 87, 87, 93, 93, 107, 107, 113, 113, 115, 115, 127, 127, 134, 134, 135, 135, 145, 145], "q = (1/2, 0, 0)": [32, 32, 42, 42, 43, 43, 59, 59, 65, 65, 74, 74, 76, 76, 78, 78, 86, 86, 89, 89, 104, 104, 106, 106, 116, 116, 127, 127, 128, 128, 132, 132, 133, 133, 137, 137], "q = (1/2, 1/2, 0)": [33, 33, 33, 33, 62, 62, 62, 62, 72, 72, 72, 72, 81, 81, 81, 81, 88, 88, 88, 88, 101, 101, 101, 101, 111, 111, 111, 111, 131, 131, 131, 131, 140, 140, 140, 140], "q = (1/2, 0, 1/2)": [34, 34, 48, 48, 53, 53, 53, 53, 68, 68, 70, 70, 79, 79, 81, 81, 88, 88, 91, 91, 96, 96, 98, 98, 114, 114, 118, 118, 129, 129, 132, 132, 139, 139, 141, 141], "q = (1/2, 1/2, 1/2)": [39, 39, 39, 39, 60, 60, 60, 60, 70, 70, 70, 70, 79, 79, 79, 79, 90, 90, 90, 90, 104, 104, 104, 104, 109, 109, 109, 109, 129, 129, 129, 129, 141, 141, 141, 141], "q = (0, 1/2, 1/2)": [47, 47, 54, 54, 57, 57, 61, 61, 66, 66, 73, 73, 80, 80, 81, 81, 88, 88, 90, 90, 99, 99, 102, 102, 109, 109, 114, 114, 125, 125, 131, 131, 136, 136, 145, 145], "q = (0, 1/2, 0)": [49, 49, 53, 53, 57, 57, 59, 59, 67, 67, 72, 72, 80, 80, 81, 81, 87, 87, 94, 94, 97, 97, 105, 105, 110, 110, 111, 111, 130, 130, 135, 135, 136, 136, 137, 137]}, "dispersion_cm-1": {"(ζ, 0, 0)": {"ζ = 0": [0, 0, 0, 48, 52, 57, 63, 63, 66, 68, 76, 78, 79, 83, 83, 86, 87, 87, 88, 92, 94, 101, 105, 110, 110, 119, 123, 125, 127, 127, 129, 131, 134, 135, 138, 140], "ζ = 1/4*": [19, 23, 26, 47, 47, 51, 61, 62, 63, 71, 72, 76, 76, 79, 80, 82, 86, 87, 88, 96, 98, 100, 105, 110, 112, 118, 125, 127, 127, 128, 130, 131, 135, 135, 137, 138], "ζ = 1/2": [32, 32, 42, 42, 43, 43, 59, 59, 65, 65, 74, 74, 76, 76, 78, 78, 86, 86, 89, 89, 104, 104, 106, 106, 116, 116, 127, 127, 128, 128, 132, 132, 133, 133, 137, 137]}, "(0, ζ, 0)": {"ζ = 0": [0, 0, 0, 48, 52, 57, 60, 63, 66, 68, 76, 78, 79, 83, 83, 86, 87, 88, 89, 92, 98, 101, 105, 105, 110, 115, 119, 125, 127, 127, 131, 134, 135, 138, 140, 141], "ζ = 1/4*": [32, 35, 47, 48, 52, 57, 60, 63, 65, 68, 74, 76, 78, 78, 85, 86, 88, 88, 88, 94, 95, 102, 103, 105, 110, 113, 113, 115, 127, 130, 133, 135, 136, 137, 137, 140], "ζ = 1/2": [49, 49, 53, 53, 57, 57, 59, 59, 67, 67, 72, 72, 80, 80, 81, 81, 87, 87, 94, 94, 97, 97, 105, 105, 110, 110, 111, 111, 130, 130, 135, 135, 136, 136, 137, 137]}, "(0, 0, ζ)": {"ζ = 0": [0, 0, 0, 48, 54, 57, 60, 63, 66, 68, 76, 78, 79, 83, 83, 86, 87, 87, 89, 91, 92, 98, 105, 110, 112, 115, 119, 125, 127, 127, 127, 131, 134, 138, 140, 148], "ζ = 1/4*": [15, 16, 28, 41, 46, 60, 63, 67, 67, 70, 77, 77, 80, 81, 81, 85, 86, 87, 87, 90, 92, 96, 103, 110, 111, 116, 117, 120, 127, 127, 129, 132, 135, 137, 142, 147], "ζ = 1/2": [29, 29, 31, 31, 54, 54, 67, 67, 69, 69, 77, 77, 78, 78, 84, 84, 87, 87, 87, 87, 93, 93, 107, 107, 113, 113, 115, 115, 127, 127, 134, 134, 135, 135, 145, 145]}}, "density_of_states": {"bin_width_cm-1": 10, "percent_of_modes": [0, 0, 2, 4, 5, 7, 10, 11, 12, 10, 8, 9, 5, 13, 4]}, "mean_frequency_cm-1": 91, "mean_frequency_by_element_cm-1": {"Sr": 93, "Sn": 87}, "debye_temperature_of_the_mean_frequency_K": 175, "widest_gap_cm-1": 0, "zero_point_energy_meV_per_atom": 16.9, "vibrational_free_energy_meV_per_atom": {"50 K": 15, "100 K": 7, "200 K": -25, "298 K": -68, "600 K": -247, "1000 K": -544}, "vibrational_entropy_J_per_K_mol_atoms": {"50 K": 9.1, "100 K": 21.9, "200 K": 37.8, "298 K": 47.5, "600 K": 64.8, "1000 K": 77.5}, "isochoric_heat_capacity_J_per_K_mol_atoms": {"50 K": 14.6, "100 K": 21.4, "200 K": 24.0, "298 K": 24.5, "600 K": 24.8, "1000 K": 24.9}, "isochoric_specific_heat_at_298_K_J_per_g_K": 0.25, "mean_on_site_force_constant_N_per_m": {"Sr": 50, "Sn": 60}, "rms_displacement_along_one_axis_at_298_K_Å": {"Sr": 0.132, "Sn": 0.121}, "rms_displacement_along_one_axis_at_0_K_Å": {"Sr": 0.05, "Sn": 0.044}, "rms_displacement_by_axis_at_298_K_Å": {"Sr": {"a": 0.138, "b": 0.133, "c": 0.126}, "Sn": {"a": 0.132, "b": 0.116, "c": 0.115}}}, "ground_state": {"method": "r²SCAN", "program": "dft", "energy_above_hull_meV_per_atom": 0, "magnetic_order": "none"}, "notes_on_the_results": {"notes": ["The zone's boundary is listed only where a wave doubles the cell. The softest mode there has 58% of its kinetic energy on Sr and 42% on Sn, and moves the atoms mostly along b.", "The spectrum has no gap wider than 6 cm⁻¹.", "The remaining notes are on the crystal's structure and ground state.", "Learned potentials relaxed some other structures of this formula and put them higher, and DFT didn't calculate them, so one may still be lower.", "At its size, the gap in r²SCAN is typically 20 to 40% too narrow, by our tests, and can be under half the real one."]}, "run_times": {"this_property": ["r²SCAN single point (12 atoms, 128 k-points): 31 s on 4 vCPUs (AMD EPYC).", "r²SCAN single point, 50 runs: from 17 s (12 atoms, 128 k-points) to 3.0 min (24 atoms, 64 k-points) on 16 vCPUs, summing to 44 min.", "r²SCAN DFPT permittivity and Born charges with their ground state (12 atoms, 90 k-points, further k-points of its own for the field's response): 91 s on 16 vCPUs (AMD EPYC).", "phonopy, phonon spectrum and thermal properties from given force constants (12 atoms): 3 s on 4 vCPUs (Intel Xeon).", "phonopy, phonon density of states from given force constants (12 atoms): 3 s on 4 vCPUs (Intel Xeon).", "phonopy, phonon dispersion from given force constants (12 atoms): 2 s on 4 vCPUs (Intel Xeon).", "Together these used 12 vCPU-hours."]}}